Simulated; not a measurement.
{"material": "amorphous SiO₂/largely crystalline HfO₂ with an oxide layer of Mo, at 3.6×10¹⁴ cations/cm²", "family": "thinner and thicker dipole layers between amorphous silica and largely crystalline hafnia", "design": {"dopant": "Mo", "codopant": null, "share": 50, "cations": 4}, "added_cations_1e14_per_cm2": {"Mo": 3.63}, "method": "Learned potentials made this structure. NEP89 quenched the two films, and PET-MAD relaxed them, and then, with every mass set to 25 u, melted the middle of the stack at 5000 K, held it at 3200 K for 4.5 ps, cooled it to 1400 K in 9 ps and then to 100 K, and relaxed it. r²SCAN at 500 eV (PAW, Γ point, dipole correction) then relaxed it for up to 12 steps, towards 0.12 eV/Å. Atoms tagged 0 stayed where the potentials put them, and those tagged 2 moved as one body. The undoped stacks' and crystalline oxides' values were calculated beforehand in the DFT code, with the same PAW files. A threshold shift is the vacuum step of a blank, which is the same stack with a layer of HfO₂, less this stack's. The blank's layer has as many cations as this one. What HSE06 adds to the blank is taken from a blank with eight. No cell was tested for whether bonds still join the silica to the hafnia.", "check_against_measurements": "At this dose the method failed its check. With La, Al and Y, mean shifts from the blank were 0.165 V off, where predicting no shift gives 0.166, though the three came out in the measured order. From the stack with no layer, which wasn't the check's zero, they were 0.05 V off. The measured values were interpolated or scaled from other doses, and the other elements and quantities are unchecked at this one. No measured shift was compared for Mo.", "limits": "There is no silicon channel, gate metal or fixed charge, and the layer was put at the interface by hand. The potentials have no explicit long-range electrostatics. PET-MAD's energies favour large dipoles more than r²SCAN's do, so it probably exaggerates differences between layers. The slab's free faces can set its gap. The melt's height is fixed by an assumed volume for each oxide, which the added thickness mostly repeats.", "note": "This is one small glass. Its step scatters from glass to glass by 0.6 to 1.2 V, depending on the layer, so only the mean of many is a prediction. A state's shares are as the DFT code divides it among the atoms, and another division would give other shares.", "zero_of_the_shifts": "The blank only adds HfO₂ to HfO₂, which should shift nothing, yet its vacuum step lies 0.21 ± 0.05 V from that of the stack with no layer, for an unknown cause. So the zero of these shifts is unsure by about that much, and those from the blank were mostly more negative than the measured ones. This layer's mean shift is negative from the blank and positive from the stack with no layer, so the calculation doesn't show which way it moves a threshold.", "r2SCAN": {"vacuum_step_hafnia_less_silica_eV": -1.295, "slab_gap_eV": 2.185, "highest_filled_state_shares": {"Si": 0.0, "O": 0.96, "Hf": 0.04, "Mo": 0.0}, "lowest_empty_state_shares": {"Si": 0.0, "O": 0.37, "Hf": 0.04, "Mo": 0.59}, "threshold_shift_V": -0.361, "largest_force_left_eV_per_angstrom": 0.117, "dopants": {"Mo": {"effective_coordination_number": 3.99, "oxygen_bond_angstrom": 1.788, "share_of_its_oxygens_on_Si": 0.12, "share_of_its_oxygens_on_Hf": 0.69}}, "Si_O_Si_bridges": 45, "oxygens_on_one_Si": 6, "O_O_bonds": 0}, "structure_from_the_learned_potentials": {"cell_angstrom": [10.5, 10.5, 29.0], "elements": "Si O O Si O O Si O O O O O O O O O O O Si Si O Si O O O O Si Si O O Si O O Si Si O Si O Si Si O O O O Si Si O O O O O O O Si Si O O O Si Si Si O O Si O O O Si O O O Si O O O O Hf O O O O Hf O O O O Hf O O O O O O Hf O Hf O O Hf O O O O Hf Hf Hf Hf Hf O Hf Hf Hf Hf O Hf Hf Hf O Hf O O O O Hf O Hf O O O O O O O O O O Hf O O Hf O Hf O O O O O O Mo Mo O O O Mo O O O O Mo O", "tags": "0010011010001101100100001001101110110010011110000110110111001001011101011112112111121122221212222122122211212111212211221112211122121222112221121111111111111111", "positions_angstrom": [[9.808, 4.388, 6.173], [6.827, 3.411, 7.967], [8.922, 5.596, 11.827], [0.954, 9.727, 6.62], [6.502, 7.398, 5.624], [4.787, 6.961, 10.19], [3.008, 4.499, 9.395], [2.878, 5.903, 8.529], [8.292, 7.356, 9.969], [0.759, 0.532, 5.634], [5.803, 4.938, 6.176], [9.678, 7.114, 7.628], [5.34, 5.9, 12.458], [8.634, 9.204, 17.214], [9.866, 4.404, 7.788], [3.174, 8.523, 9.263], [9.999, 0.13, 12.24], [4.779, 7.23, 7.461], [6.358, 0.833, 6.608], [10.27, 10.3, 13.801], [8.28, 4.0, 5.778], [10.03, 7.358, 6.065], [0.396, 3.266, 5.68], [7.738, 0.859, 7.507], [6.071, 4.592, 10.315], [0.888, 8.255, 5.939], [6.811, 3.658, 6.37], [9.525, 6.763, 10.85], [3.833, 10.101, 11.423], [4.859, 0.7, 7.324], [0.025, 4.451, 9.254], [3.465, 7.669, 12.592], [5.204, 3.192, 12.325], [3.263, 0.778, 7.759], [5.83, 3.418, 9.218], [3.459, 4.686, 10.959], [3.914, 7.117, 8.804], [10.159, 9.804, 7.642], [6.38, 2.234, 11.698], [6.037, 6.415, 6.819], [4.265, 3.652, 8.786], [10.236, 3.476, 12.716], [6.127, 2.068, 10.086], [1.54, 3.844, 9.27], [4.837, 7.303, 11.795], [0.844, 1.93, 6.485], [7.196, 6.24, 7.978], [6.655, 10.052, 5.627], [10.175, 5.834, 5.498], [1.304, 9.937, 10.457], [0.095, 5.956, 9.91], [2.39, 1.992, 7.048], [10.115, 8.212, 11.319], [2.876, 9.871, 10.128], [7.415, 8.677, 6.021], [1.174, 9.494, 13.99], [9.515, 3.594, 10.185], [3.209, 0.761, 9.346], [9.21, 0.554, 8.154], [8.287, 7.394, 8.396], [10.245, 9.816, 10.869], [6.299, 2.237, 5.764], [8.869, 8.301, 5.377], [5.15, 10.019, 12.367], [10.222, 1.77, 7.685], [7.778, 2.989, 12.047], [6.217, 0.732, 12.292], [4.99, 4.611, 11.558], [7.6, 8.695, 7.664], [9.256, 0.083, 9.763], [2.43, 9.941, 7.288], [9.078, 3.934, 11.713], [6.115, 1.575, 15.586], [4.526, 9.982, 13.885], [6.11, 5.506, 19.908], [6.242, 9.015, 23.612], [8.04, 6.116, 19.404], [8.841, 6.062, 17.469], [2.744, 9.018, 23.614], [9.84, 5.416, 19.992], [8.982, 9.361, 14.257], [2.351, 2.434, 16.68], [8.033, 1.176, 18.289], [4.489, 6.612, 21.609], [4.027, 2.946, 17.678], [2.489, 2.652, 19.848], [4.487, 2.615, 23.186], [9.74, 6.576, 23.57], [0.991, 9.337, 21.8], [2.741, 3.763, 23.623], [7.711, 4.158, 18.494], [6.238, 1.322, 23.556], [4.613, 0.414, 17.675], [2.741, 10.452, 22.08], [0.983, 1.367, 21.6], [6.243, 10.453, 22.083], [4.487, 1.362, 21.6], [10.154, 7.424, 15.739], [9.742, 10.456, 22.086], [9.742, 9.02, 23.618], [7.484, 7.931, 19.144], [4.492, 9.335, 21.794], [7.991, 1.366, 21.604], [4.492, 7.869, 23.19], [0.894, 1.316, 19.414], [8.002, 2.482, 19.642], [0.988, 2.614, 23.19], [0.984, 4.346, 19.391], [6.236, 3.763, 23.613], [2.982, 9.528, 17.978], [7.976, 9.855, 19.184], [10.261, 3.137, 14.634], [7.994, 7.869, 23.191], [4.04, 8.319, 19.046], [6.239, 5.203, 22.089], [2.74, 5.204, 22.096], [4.293, 6.508, 19.52], [1.74, 0.675, 17.566], [0.992, 7.871, 23.195], [9.739, 1.324, 23.561], [4.586, 5.716, 17.762], [1.056, 5.488, 17.593], [6.29, 0.07, 20.009], [9.741, 5.206, 22.097], [7.994, 6.615, 21.608], [2.891, 8.626, 14.233], [9.808, 10.444, 19.934], [3.582, 9.181, 16.075], [7.992, 4.089, 21.803], [7.995, 9.338, 21.798], [2.678, 5.388, 19.953], [2.741, 6.576, 23.566], [9.121, 3.236, 16.42], [2.737, 1.321, 23.551], [0.99, 4.09, 21.808], [6.244, 6.573, 23.561], [5.656, 4.137, 17.96], [1.37, 8.293, 17.739], [4.486, 4.086, 21.798], [7.989, 2.617, 23.19], [9.738, 3.766, 23.622], [4.239, 1.645, 19.507], [2.732, 0.095, 19.863], [0.987, 6.617, 21.612], [7.509, 7.044, 15.51], [9.998, 2.792, 19.934], [6.564, 4.44, 16.145], [1.544, 3.492, 15.246], [4.927, 0.402, 15.789], [8.319, 4.82, 16.274], [5.844, 8.576, 12.046], [5.869, 2.795, 19.572], [2.322, 6.949, 15.311], [1.061, 6.966, 16.588], [0.897, 2.948, 17.958], [9.116, 5.013, 14.706], [6.398, 9.488, 15.656], [3.47, 1.327, 15.332], [7.99, 8.683, 15.663], [10.262, 1.162, 14.646]]}, "structure_after_r2SCAN": {"cell_angstrom": [10.5, 10.5, 29.0], "elements": "Si O O Si O O Si O O O O O O O O O O O Si Si O Si O O O O Si Si O O Si O O Si Si O Si O Si Si O O O O Si Si O O O O O O O Si Si O O O Si Si Si O O Si O O O Si O O O Si O O O O Hf O O O O Hf O O O O Hf O O O O O O Hf O Hf O O Hf O O O O Hf Hf Hf Hf Hf O Hf Hf Hf Hf O Hf Hf Hf O Hf O O O O Hf O Hf O O O O O O O O O O Hf O O Hf O Hf O O O O O O Mo Mo O O O Mo O O O O Mo O", "tags": "0010011010001101100100001001101110110010011110000110110111001001011101011112112111121122221212222122122211212111212211221112211122121222112221121111111111111111", "positions_angstrom": [[9.808, 4.388, 6.173], [6.827, 3.411, 7.967], [8.914, 5.571, 11.825], [0.954, 9.727, 6.62], [6.502, 7.398, 5.624], [4.774, 6.959, 10.197], [3.005, 4.497, 9.392], [2.878, 5.903, 8.529], [8.288, 7.346, 9.969], [0.759, 0.532, 5.634], [5.803, 4.938, 6.176], [9.678, 7.114, 7.628], [5.332, 5.888, 12.457], [8.534, 9.116, 17.264], [9.866, 4.404, 7.788], [3.171, 8.524, 9.255], [9.976, 0.08, 12.263], [4.779, 7.23, 7.461], [6.358, 0.833, 6.608], [10.235, 10.239, 13.826], [8.28, 4.0, 5.778], [10.03, 7.358, 6.065], [0.396, 3.266, 5.68], [7.738, 0.859, 7.507], [6.066, 4.585, 10.317], [0.888, 8.255, 5.939], [6.811, 3.658, 6.37], [9.515, 6.742, 10.851], [3.81, 10.085, 11.426], [4.859, 0.7, 7.324], [0.021, 4.434, 9.257], [3.441, 7.636, 12.605], [5.193, 3.185, 12.321], [3.263, 0.778, 7.759], [5.829, 3.411, 9.22], [3.45, 4.682, 10.957], [3.914, 7.117, 8.804], [10.159, 9.804, 7.642], [6.36, 2.213, 11.704], [6.037, 6.415, 6.819], [4.265, 3.652, 8.786], [10.205, 3.457, 12.763], [6.114, 2.058, 10.089], [1.539, 3.837, 9.264], [4.818, 7.29, 11.805], [0.844, 1.93, 6.485], [7.196, 6.24, 7.978], [6.655, 10.052, 5.627], [10.175, 5.834, 5.498], [1.293, 9.92, 10.463], [0.082, 5.94, 9.908], [2.39, 1.992, 7.048], [10.114, 8.188, 11.316], [2.862, 9.865, 10.127], [7.415, 8.677, 6.021], [1.14, 9.435, 14.022], [9.534, 3.57, 10.205], [3.2, 0.755, 9.345], [9.21, 0.554, 8.154], [8.287, 7.394, 8.396], [10.236, 9.796, 10.875], [6.299, 2.237, 5.764], [8.869, 8.301, 5.377], [5.107, 9.997, 12.392], [10.222, 1.77, 7.685], [7.766, 2.96, 12.044], [6.168, 0.719, 12.317], [4.98, 4.602, 11.556], [7.6, 8.695, 7.664], [9.256, 0.075, 9.764], [2.43, 9.941, 7.288], [9.073, 3.908, 11.73], [6.044, 1.498, 15.644], [4.471, 9.929, 13.906], [6.035, 5.385, 19.963], [6.163, 8.895, 23.676], [7.965, 6.008, 19.468], [8.762, 5.963, 17.535], [2.664, 8.897, 23.678], [9.762, 5.297, 20.054], [8.954, 9.3, 14.301], [2.289, 2.322, 16.73], [7.95, 1.084, 18.367], [4.409, 6.492, 21.674], [3.956, 2.818, 17.752], [2.423, 2.526, 19.93], [4.407, 2.494, 23.25], [9.661, 6.456, 23.635], [0.911, 9.216, 21.865], [2.661, 3.642, 23.688], [7.648, 4.047, 18.539], [6.158, 1.201, 23.621], [4.58, 0.291, 17.713], [2.661, 10.332, 22.144], [0.903, 1.246, 21.665], [6.163, 10.332, 22.148], [4.407, 1.241, 21.664], [10.071, 7.375, 15.819], [9.662, 10.336, 22.151], [9.663, 8.899, 23.683], [7.421, 7.821, 19.205], [4.412, 9.214, 21.859], [7.911, 1.245, 21.669], [4.413, 7.748, 23.254], [0.838, 1.206, 19.478], [7.937, 2.391, 19.716], [0.908, 2.494, 23.255], [0.913, 4.247, 19.447], [6.156, 3.643, 23.678], [2.949, 9.415, 18.026], [7.9, 9.752, 19.242], [10.206, 3.082, 14.682], [7.914, 7.748, 23.255], [4.002, 8.205, 19.091], [6.159, 5.082, 22.154], [2.66, 5.083, 22.16], [4.224, 6.394, 19.584], [1.705, 0.562, 17.632], [0.912, 7.75, 23.26], [9.659, 1.203, 23.625], [4.5, 5.588, 17.828], [0.965, 5.393, 17.636], [6.202, -0.06, 20.07], [9.661, 5.086, 22.161], [7.914, 6.494, 21.673], [2.846, 8.548, 14.267], [9.733, 10.331, 19.997], [3.54, 9.075, 16.109], [7.912, 3.968, 21.868], [7.915, 9.217, 21.862], [2.603, 5.284, 20.013], [2.661, 6.455, 23.631], [9.077, 3.137, 16.47], [2.657, 1.201, 23.616], [0.91, 3.969, 21.873], [6.164, 6.452, 23.625], [5.579, 4.017, 18.015], [1.346, 8.171, 17.786], [4.406, 3.965, 21.863], [7.909, 2.496, 23.255], [9.658, 3.645, 23.687], [4.18, 1.529, 19.581], [2.674, -0.036, 19.919], [0.907, 6.497, 21.677], [7.47, 6.962, 15.55], [9.938, 2.676, 19.989], [6.492, 4.35, 16.21], [1.476, 3.416, 15.325], [4.878, 0.298, 15.829], [8.251, 4.715, 16.345], [5.817, 8.564, 12.064], [5.804, 2.678, 19.646], [2.234, 6.874, 15.334], [0.989, 6.87, 16.625], [0.859, 2.844, 18.026], [9.051, 4.927, 14.775], [6.348, 9.409, 15.651], [3.409, 1.22, 15.389], [7.944, 8.604, 15.691], [10.22, 1.104, 14.665]]}, "run_times": ["melt and quench of 2 cells with the learned potential PET-MAD, 64 runs (160 atoms): 2,015 to 5,347 s each on 4 vCPUs (AMD EPYC, Intel Xeon).", "r²SCAN relaxation, 128 runs (160 atoms): 120 to 696 s each on 16 vCPUs (AMD EPYC, Intel Xeon).", "HSE06 single point, 4 runs (160 atoms): 704 to 788 s each on 16 vCPUs (AMD EPYC, Intel Xeon)."]}